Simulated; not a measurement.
{"formula": "V2O5", "space_group": "Pnma", "property": "electronic permittivity and Born charges", "method": {"name": "HSE06 perturbation theory, with the ions held, on the structure from r²SCAN+rVV10", "program": "dft", "known_error": "In our tests of HSE06 on 19 crystals without moments, the electronic permittivity was typically 2% from the measured one, and at worst 35% too low."}, "notes": ["The indices and the reflectance, at normal incidence, hold well below the gap and above the vibrations, and the polarisability is by Clausius and Mossotti's relation. A single permittivity is a mean over directions, and the single index and the reflectance follow from the mean electronic permittivity. The principal indices are listed lowest first, and the birefringence is their spread.", "Tensors have x along a and y in the plane of a and b, and a Born tensor is that of the atom at its site's listed position, with a row for each direction of the field. An element's sites are numbered in the structure's order.", "The structure's stability wasn't tested in HSE06.", "The remaining notes are on the crystal's structure and ground state.", "In our tests on thirteen oxides of pentavalent V, the gap in r²SCAN was from 13% narrower than the measured one to 30% wider, and more often wider."], "caution": "The crystal's structure or ground state is in some doubt; see the notes after the results.", "structure": {"cell": {"a": 9.897, "b": 3.555, "c": 9.849}, "sites": [["V", "4c", 0.0703, 0.25, 0.1064], ["V", "4c", 0.374, 0.25, 0.0168], ["O", "4c", 0.0711, 0.25, 0.5372], ["O", "4c", 0.2441, 0.25, 0.1437], ["O", "4c", 0.2882, 0.25, 0.8826], ["O", "4c", 0.4359, 0.25, 0.544], ["O", "4c", 0.4955, 0.25, 0.2523]], "relaxed_in": "r²SCAN+rVV10", "starting_structure": "a calculated one from the Materials Project"}, "values": {"electronic_permittivity": 4.4, "refractive_index": 2.1, "principal_refractive_indices": [1.877, 2.189, 2.214], "birefringence": 0.337, "reflectance_below_the_gap": 0.126, "electronic_polarisability_Å3_per_formula_unit": 11.0, "electronic_permittivity_tensor": [[4.9, 0, 0], [0, 4.79, 0], [0, 0, 3.52]], "born_charges_e": [{"site": "V1", "mean": 4.77, "tensor": [[5.6, 0, 0.73], [0, 5.67, 0], [-0.26, 0, 3.04]]}, {"site": "V2", "mean": 5.23, "tensor": [[5.89, 0, -1.39], [0, 6.11, 0], [-0.27, 0, 3.7]]}, {"site": "O1", "mean": -2.85, "tensor": [[-2.64, 0, -0.27], [0, -5.07, 0], [-0.31, 0, -0.84]]}, {"site": "O2", "mean": -2.5, "tensor": [[-5.41, 0, 1.46], [0, -0.98, 0], [0.87, 0, -1.1]]}, {"site": "O3", "mean": -0.98, "tensor": [[-1.0, 0, -0.51], [0, -0.53, 0], [-0.49, 0, -1.43]]}, {"site": "O4", "mean": -2.38, "tensor": [[-1.4, 0, 1.17], [0, -4.62, 0], [0.64, 0, -1.13]]}, {"site": "O5", "mean": -1.29, "tensor": [[-1.03, 0, -1.1], [0, -0.59, 0], [-0.87, 0, -2.24]]}]}, "measured": ["Measured on V2O5 (Pmmn): electronic permittivity 4.", "Measured on V2O5 (Pmmn): refractive index 2.42."], "ground_state": {"method": "r²SCAN+rVV10", "program": "dft", "energy_above_hull_meV_per_atom": 26, "magnetic_order": "none"}, "notes_on_the_results": {"notes": ["Light that passes straight through the layers has indices of 2.189 and 2.214, which differ by 0.025.", "The remaining notes are on the crystal's structure and ground state.", "The crystal lies 26 meV per atom above another structure of this formula, one from our own calculations in space group P4/n."]}, "run_times": {"this_property": ["HSE06 single point (28 atoms, 12 k-points): 16 s on 16 vCPUs (AMD EPYC).", "HSE06 DFPT permittivity and Born charges with their ground state (28 atoms, 12 k-points): 10 min on 16 vCPUs (AMD EPYC).", "Together these used 2.8 vCPU-hours."]}}